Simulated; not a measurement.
{"formula": "K2CrAs2", "space_group": "Ibam", "property": "band gap", "method": {"name": "HSE06, without phonons or spin–orbit coupling", "program": "dft", "known_error": "In our tests HSE06 and r²SCAN disagreed on which magnets are half-metals, as on Co₂MnSi and Co₂FeSi, and we have no test of one spin's gap against measurement."}, "notes": ["The run keeps the crystal's symmetry, so it could miss a gap that needs orbitals or charges to order.", "HSE06 exaggerates a metal's splitting of the spins, and can make a half-metal of one that really has no such gap, or no moments.", "The remaining notes are on the crystal's structure and ground state.", "r²SCAN puts the magnetic metals Cr, Fe and Co too low in energy beside many of their compounds, so one that has been made can seem unstable, most of all where that element is among its competing phases.", "r²SCAN+rVV10 can give a metal moments that are too large, or that the real one lacks, and can choose the wrong order."], "caution": "The crystal's structure or ground state is in some doubt; see the notes after the results.", "structure": {"cell": {"a": 7.043, "b": 13.219, "c": 6.327}, "sites": [["K", "8j", 0.1579, 0.3498, 0], ["Cr", "4a", 0, 0, 0.25], ["As", "8j", 0.1806, 0.0975, 0]], "relaxed_in": "r²SCAN+rVV10", "starting_structure": "a calculated one from the Open Quantum Materials Database"}, "values": {"band_gap_eV": 0.0, "gap_of_one_spin_eV": 3.08}, "ground_state": {"method": "r²SCAN+rVV10", "program": "dft", "energy_above_hull_meV_per_atom": 43, "band_gap_eV": 0.0, "magnetic_order": "ferromagnetic", "kind_of_order_is_decided_in_this_method": false}, "notes_on_the_results": {"notes": ["It is a half-metal in HSE06: the minority spin has a gap of 3.08 eV, with the Fermi level about 1.3 eV above the gap's lower edge.", "In r²SCAN+rVV10 it is a half-metal too.", "The remaining notes are on the crystal's structure and ground state.", "The magnetic order is undecided, since the lowest states are too close to rank with confidence."]}, "run_times": {"this_property": ["HSE06 single point with band energies (10 atoms, 48 k-points, bands at 8 k-points, spin-polarised): 65 s on 16 vCPUs (Intel Xeon).", "HSE06 single point (10 atoms, 48 k-points, spin-polarised): 41 s on 16 vCPUs (Intel Xeon).", "Together these used 28 vCPU-minutes."]}}